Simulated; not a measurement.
{"title": "SnH₄(g) → SnH₃* + H*, at two neighbouring top atoms (bare Si and bare Si) on otherwise H-covered Si(111)", "sort": "dissociative adsorption", "process": "epitaxy on Si from the vapour, or its doping, pretreatment or contamination", "equation": "SnH₄(g) → SnH₃* + H*", "surface": "H-covered Si(111): unreconstructed. Each dangling bond bears H, except at the reacting site. The site is two neighbouring top atoms (Si and Si), which are bare. What it costs to uncover a site isn't counted. In the equation, * marks a group on the surface.", "molecules": ["stannane"], "series": [{"series": "dissociative adsorption, as the face changes (reaction: SnH₄(g) → SnH₃* + H*; crystal: Si; cover of the other sites: H)", "what_changes": "the face", "here": "(111), at two neighbouring top atoms (bare Si and bare Si)"}, {"series": "dissociative adsorption, as the reaction changes (crystal: Si; face: (111); cover of the other sites: H; at two neighbouring top atoms (bare Si and bare Si))", "what_changes": "the reaction", "here": "SnH₄(g) → SnH₃* + H*"}], "method": {"slab": "The slab has 8 atomic layers, and was built at the bulk's r²SCAN+rVV10 lattice constants. Its lowest two layers are held, as is the underside's ending of H. The top's reconstruction and cover were chosen, and weren't tested against others. For this record DFT relaxed all but the 27 held atoms of the slab's 88 (Si₇₂H₁₆), in a periodic cell of 11.53 by 11.53 Å at 120° (1.15 nm²) that is 30 Å high.", "dft": "Plane-wave PAW DFT in our DFT code, with a cutoff of 510 eV (around which the plane waves fade out), a 2×2 mesh of k-points shifted from Γ by 0.5 and 0.5 of a step, Gaussian smearing of 0.02 eV and a dipole correction. Each gas is one molecule in a box, at the same cutoff. Structures were converged on r²SCAN+rVV10's own forces, to 0.03 eV/Å unless a doubt says otherwise, by our optimiser, in which a learned potential only chooses the next point. Each energy is then a single point with a search for lower electronic states, magnetic ones included. The values in HSE06-D3(BJ), rev-vdW-DF2 and RPBE are such single points on r²SCAN+rVV10's structures, and not those methods' own minima or saddles. RPBE has no dispersion term, so can put a state that dispersion binds, as it does a large adsorbed molecule, far too high.", "search": "Paths were searched with the potential PET-MAD (PET-MAD-S 1.6, learned from r²SCAN without spin), with D3(BJ) added. From 2 choices of reacting atoms it relaxed 96 poses with the bonds half made, tried to climb from 2 of them to saddles, and drove the bonds from 10 other starts, and found 10 paths, repeats included. One of the lowest paths was then tried in DFT. A lower path, or another reaction altogether, may exist. Any barrier between the gas and the path's start wasn't searched for in DFT.", "zero_point_terms": "They are harmonic, from the vibrations of 12 atoms at and around the reacting bonds, with all the others held. Each is for r²SCAN+rVV10's own states, and needn't suit a method whose value is between others."}, "known_errors": ["This sort of step missed our check against measurements. Against 3 measured activation energies of hydrides' and HCl's sticking on Si(001) and Ge(001), with zero-point terms added and the lowest of our mechanisms for each, r²SCAN+rVV10 was off by 0.33 eV on average (98% of their mean size), and too low in each. On the same structures the error was 0.26 eV (77%) in HSE06-D3(BJ), 0.21 eV (62%) in rev-vdW-DF2, 0.19 eV (57%) in RPBE. An apparent activation energy of sticking is only a rough measure of the saddle's energy from the gas.", "In 94 random steps of this kind, a second search with two to four times the tries found a path more than 0.1 eV lower, or one with no barrier, in 6, where barriers averaged 1.0 eV. Six slower ones hadn't ended, and neither search can find a mechanism that wasn't among its routes.", "On our structures, mostly of non-metals, VASP's single points repeated 133 of r²SCAN+rVV10's barriers to 0.008 eV on average (1% of their mean size), and 159 reaction energies to 0.012 eV (1%). A finer k-mesh moved such values by under 0.01 eV on average (under 1%), and by 0.17 eV at most.", "Energies are electronic ones, extrapolated to no smearing, with no zero-point, thermal or entropy terms and no spin–orbit coupling. They hold for this slab and coverage, and the slab's size wasn't varied for this case."], "reacting_bonds": {"site_and_mechanism": "SnH₃ goes to a surface Si atom and H to the other", "bonds_to_form": ["Sn89–Si5", "H90–Si1"], "bonds_to_break": ["Sn89–H90"]}, "outcome": "No barrier was found along this path. DFT followed it downhill to the reacted state. It starts 0.19 eV below the reactants apart, with the gas's nearest atom 3.2 Å from one of the surface's.", "values": [{"quantity": "barrier from the path's start to its end", "definition": "No saddle was found, in r²SCAN+rVV10. The other methods didn't test that.", "eV": {"r²SCAN+rVV10": 0.0}}, {"quantity": "reaction energy", "definition": "The energy of the path's end less that of the reactants apart. It's negative where the step releases energy. The product is the minimum in which this path ends, and may not be the lowest.", "eV": {"r²SCAN+rVV10": -2.81, "HSE06-D3(BJ)": -2.98, "rev-vdW-DF2": -2.81, "RPBE": -2.31}, "agreement": "The slab's 3 methods with dispersion agree on the sign, and span 0.17 eV, or 6% of r²SCAN+rVV10's value. RPBE, without dispersion, has the same sign as r²SCAN+rVV10.", "zero_point_term_to_add_eV": {"r²SCAN+rVV10": 0.07}}], "states": {"about": "All of these are r²SCAN+rVV10's, unless a key names another method. An atom's number is its place in the cell, and a bonded neighbour is any atom within about 1.3 times the sum of the covalent radii, which at a saddle can be a mere contact. Energies count from the surface before the step, with any arriving gas far away. Stiff vibrations are the harmonic ones above 1300 cm⁻¹, of the atoms around the reacting bonds alone. Bader's charges are left out where their basins were doubtful, and on a slab with covalent bonds between like atoms, where their signs can mislead. Löwdin's are on another scale, and are too positive by the electrons that their orbitals miss, as their mean shows. Atoms' moments are Hirshfeld's. A slab's gap and edges are those of the whole thin slab at its k-points, surface states and underside included, so they aren't the material's own. Those points omit Γ, so they can overstate even the slab's gap, and serve only to compare states. Where a molecule has no bound empty level, its LUMO is a state of its box. The dipole is the whole cell's, and is positive where its positive end is on top.", "in_order": [{"state": "the surface before the step", "is": "a minimum", "bonded_neighbours_Å": {"Si1": "Si10 2.33, Si14 2.33, Si13 2.33", "Si5": "Si18 2.33, Si14 2.33, Si17 2.33"}, "loewdin_charges_e": {"Si1": 0.03, "Si5": 0.03, "mean of all atoms": 0.04}, "moments_muB": {"cell": 0.0, "Si1": -0.58, "Si5": 0.58}, "gap_eV": {"r²SCAN+rVV10": 1.05, "HSE06-D3(BJ)": 1.42}, "band_edges_from_the_vacuum_eV": {"r²SCAN+rVV10": {"highest_filled": -5.02, "lowest_empty": -3.98}, "HSE06-D3(BJ)": {"highest_filled": -5.24, "lowest_empty": -3.82}}, "dipole_e_Å": -0.02}, {"state": "the arriving gas", "is": "a molecule of SnH₄", "lengths_Å": {"Sn89–H90": 1.7}, "stiff_vibrations_per_cm": [1944, 1950, 1950, 1950], "bonded_neighbours_Å": {"Sn89": "H90 1.70, H92 1.70, H93 1.71, H91 1.71", "H90": "Sn89 1.70"}, "loewdin_charges_e": {"Sn89": 0.6, "H90": -0.1, "mean of all atoms": 0.04}, "homo_lumo_gap_eV": {"r²SCAN+rVV10": 7.91, "HSE06-D3(BJ)": 8.1}}, {"state": "the path's start", "is": "no minimum, but the point from which DFT's free relaxation began, as the potential's search placed it", "energy_eV": -0.19, "lengths_Å": {"Sn89–Si5": 4.4, "H90–Si1": 3.2, "Sn89–H90": 1.71}}, {"state": "the path's end", "is": "a minimum", "energy_eV": -2.81, "lengths_Å": {"Sn89–Si5": 2.58, "H90–Si1": 1.5, "Sn89–H90": 4.0}, "stiff_vibrations_per_cm": [1909, 1917, 1918, 2149], "bonded_neighbours_Å": {"Si1": "H90 1.50, Si10 2.35, Si13 2.35, Si14 2.35", "Si5": "Si14 2.35, Si18 2.35, Si17 2.35, Sn89 2.58", "Sn89": "H93 1.71, H92 1.71, H91 1.71, Si5 2.58", "H90": "Si1 1.50"}, "loewdin_charges_e": {"Si1": 0.15, "Si5": -0.03, "Sn89": 0.46, "H90": -0.05, "mean of all atoms": 0.04}, "gap_eV": {"r²SCAN+rVV10": 1.26, "HSE06-D3(BJ)": 1.67}, "dipole_e_Å": -0.02}]}, "structures": {"about": "Positions in Å of the reacting groups and the atoms that hold them, with the vacuum along +z. The slab is periodic in its plane, so two bonded atoms may be printed a cell apart. The minima and saddles are r²SCAN+rVV10's.", "the path's start": "Si1 0.00 2.20 17.60; Si5 1.93 5.55 17.61; Si10 0.00 -0.02 16.90; Si13 -1.92 3.33 16.92; Si14 1.93 3.32 16.94; Si17 0.00 6.66 16.92; Si18 3.85 6.65 16.91; Sn89 1.08 4.45 21.79; H90 0.55 3.47 20.49; H91 0.53 6.05 21.58; H92 0.46 3.83 23.25; H93 2.79 4.43 21.86", "the path's end": "Si1 0.00 2.22 17.66; Si5 1.92 5.55 17.68; Si10 0.00 0.00 16.90; Si13 -1.92 3.33 16.90; Si14 1.92 3.33 16.90; Si17 0.01 6.66 16.90; Si18 3.84 6.65 16.90; Sn89 1.93 5.54 20.25; H90 0.00 2.21 19.16; H91 1.52 7.09 20.86; H92 0.78 4.41 20.85; H93 3.47 5.11 20.85"}, "run_times": ["relaxations with the learned potential PET-MAD and D3(BJ) (88 atoms): 55 s on 8 vCPUs (AMD EPYC).", "r²SCAN+rVV10 relaxation in our DFT code, with the learned potential PET-MAD choosing the steps, 7 runs (88 to 93 atoms): 64 to 531 s each on 16 vCPUs (AMD EPYC, Intel Xeon).", "r²SCAN+rVV10 single point in our DFT code, with a search for lower electronic states, 9 runs (88 to 93 atoms): 103 to 403 s each on 16 vCPUs (AMD EPYC, Intel Xeon).", "search for the step's paths with the learned potential PET-MAD and D3(BJ) (93 atoms): 405 s on 16 vCPUs (AMD EPYC).", "r²SCAN+rVV10 relaxation of a molecule in our DFT code, with the learned potential PET-MAD choosing the steps (5 atoms): 16 s on 8 vCPUs (AMD EPYC).", "r²SCAN+rVV10 single point of a molecule in our DFT code, with a search for lower electronic states (5 atoms): 17 s on 8 vCPUs (AMD EPYC).", "r²SCAN+rVV10 search for saddles and their ends in our DFT code, with the learned potential PET-MAD choosing the steps (93 atoms): 713 s on 16 vCPUs (Intel Xeon).", "rev-vdW-DF2 single point of a molecule in our DFT code, with a search for lower electronic states (5 atoms): 12 s on 8 vCPUs (AMD EPYC).", "RPBE single point of a molecule in our DFT code, with a search for lower electronic states (5 atoms): 8 s on 8 vCPUs (AMD EPYC).", "HSE06-D3(BJ) single point of a molecule in our DFT code, with a search for lower electronic states (5 atoms): 15 s on 8 vCPUs (AMD EPYC).", "rev-vdW-DF2 single point in our DFT code, with a search for lower electronic states, 2 runs (88 to 93 atoms): 106 to 124 s each on 16 vCPUs (AMD EPYC, Intel Xeon).", "RPBE single point in our DFT code, with a search for lower electronic states, 2 runs (88 to 93 atoms): 85 to 96 s each on 16 vCPUs (AMD EPYC, Intel Xeon).", "HSE06-D3(BJ) single point in our DFT code, with a search for lower electronic states (88 atoms): 16 s on one H200.", "HSE06-D3(BJ) single point in our DFT code, with a search for lower electronic states (93 atoms): 17 s on one H100.", "r²SCAN+rVV10 force constants by finite differences in our DFT code, 2 runs (88 to 93 atoms): 1,219 to 1,361 s each on 16 vCPUs (AMD EPYC, Intel Xeon).", "r²SCAN+rVV10 force constants by finite differences in our DFT code (5 atoms): 55 s on 8 vCPUs (AMD EPYC)."]}